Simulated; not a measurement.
{"formula": "TlIn2GaBr4", "space_group": "P2/m", "property": "effective masses", "method": {"name": "r²SCAN+rVV10 without spin–orbit coupling or phonons, as the bare bands' conductivity masses, averaged over each edge's carriers at 300 K", "program": "The DFT code and BoltzTraP2 26.3.1", "known_error": "In our tests against HSE06 with spin–orbit coupling, r²SCAN's mean masses were 8% off for the electrons of 12 semiconductors and 13% off for the holes of nine, which were mostly too light."}, "notes": ["A carrier's mass is the harmonic mean over directions.", "The distance to the next band is the least at one k-point, among the states within 0.1 eV of the edge.", "Spin–orbit coupling on its heavy atoms can change the masses markedly.", "Coordinates of k are in the reciprocal axes of the conventional cell.", "The remaining notes are on the crystal's structure and ground state.", "Without spin–orbit coupling, the gap in r²SCAN+rVV10 of a halide of Tl or Pb is typically about 10% too narrow."], "values": {"electron_mass_mₑ": 0.31, "electron_masses_by_direction_mₑ": {"along b": 0.27, "at 3° from [101]": 0.31, "at 2° from [10−1]": 0.35}, "electron_density_of_states_mass_mₑ": 0.34, "effective_density_of_conduction_states_at_300_K_per_cm3": 5e+18, "conduction_bottom_at": "zone-boundary point k = (0.5, 0.5, −0.5)", "distance_to_the_next_conduction_band_eV": 0.04, "hole_mass_mₑ": 0.34, "hole_masses_by_direction_mₑ": {"at 11° from the normal to the bc plane": 0.33, "along b": 0.34, "at 11° from c": 0.35}, "hole_density_of_states_mass_mₑ": 0.5, "effective_density_of_valence_states_at_300_K_per_cm3": 8.8e+18, "valence_top_at": "Γ", "distance_to_the_next_valence_band_eV": 0.18}, "structure": {"cell": {"a": 7.931, "b": 4.568, "c": 7.967, "beta": 109.27}, "sites": [["Tl", "1a", 0, 0, 0], ["In", "1f", 0, 0.5, 0.5], ["In", "1g", 0.5, 0, 0.5], ["Ga", "1e", 0.5, 0.5, 0], ["Br", "2m", 0.2622, 0, 0.7604], ["Br", "2n", 0.258, 0.5, 0.2457]], "relaxed_in": "r²SCAN+rVV10", "starting_structure": "a calculated one from the Alexandria database"}, "ground_state": {"method": "r²SCAN+rVV10", "program": "dft", "energy_above_hull_meV_per_atom": 111, "magnetic_order": "none"}, "notes_on_the_results": {"notes": ["The valence band comes within 0.02 eV of its top at the zone-boundary point k = (0.5, 0.5, −0.5) too."]}, "run_times": {"this_property": ["r²SCAN+rVV10 single point with band energies, 6 runs (8 atoms, 32 k-points): from 6 s (bands at 66 k-points) to 19 s (bands at 320 k-points) on 16 vCPUs (Intel Xeon), summing to 71 s.", "BoltzTraP2, band interpolation and Boltzmann transport (8 atoms, 4 bands, 561 irreducible k-points): 36 s on 4 vCPUs (AMD EPYC).", "Together these used 21 vCPU-minutes."]}}